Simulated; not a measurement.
{"fragment": "CH3N", "formula": "CH3N", "face": "Mo₃Si(110)", "about": "Part of a network of reactions for the thermal atomic layer deposition of Mo3Si on itself. The slab was cut from the crystal at rev-vdW-DF2's lattice (a = 4.891 Å), and is 6.7 Å thick, with its lowest 44% of atoms held and Si outermost. In rev-vdW-DF2 it had the lowest surface energy of 15 endings of 5 low-index faces that aren't polar, each in its smallest cell, at chemical potentials midway between those of the film's equilibria with its two neighbouring solids. In rev-vdW-DF2's tests of this slab with Cl, CO and an adatom, a finer k-mesh than the energies' moved an energy of adsorption by up to 0.008 eV (0.5%), a wider cell (where the site was the same) by 0.005 eV (0.3%), and more held layers by 0.05 eV (3.1%), where the percentages are of those energies' mean size.", "method": "Plane-wave PAW DFT. rev-vdW-DF2 made the structures and vibrations, from starts that learned potentials proposed, and r²SCAN+rVV10, optB88-vdW and RPBE are single points on those structures. optB88-vdW is close kin to rev-vdW-DF2, so their agreement shows little, and RPBE has no dispersion, so it binds large fragments too weakly. A star marks what is adsorbed. Each fragment is alone in its cell on a clean face, where a film that grows is crowded and rough. Energies are electronic, with no zero-point energy unless they say so. The slab is Mo48Si24, with its lowest 32 atoms held, in a cell of 1.35 nm² by 22.5 Å, with a dipole correction. Its k-mesh is 2×2 shifted for structures and 3×3 shifted for energies, which are extrapolated from a Gaussian smearing of 0.2 eV. Each energy had a search for lower electronic states. rev-vdW-DF2's also tested for a magnet, and the other methods have spin only where it found one. Free molecules and solids were relaxed in rev-vdW-DF2 too, in cells and meshes of their own, and each method has one cutoff for them and the slab. Atoms count as bonded within 1.22 times the sum of their covalent radii plus 0.1 Å, and hollows of different stacking aren't told apart. Wavenumbers are with the slab held still, so by the reduced mass the stretch of a bond to one of its atoms is too low, by up to about half where that atom is much the lighter.", "search": "The learned potential PET-MAD relaxed 40 starts, which were made by docking it at random sites. It then tried 16 changes to the lowest. Another learned potential relaxed 96 more starts. DFT relaxed 2 of the proposed structures.", "known_errors": ["Against 9 binding energies of H, O and small molecules on Ru, Rh and Ir, derived from measurements, the mean absolute error was 0.33 eV (29% of the mean size) in rev-vdW-DF2, 0.49 (43%) in r²SCAN+rVV10, 0.33 (29%) in optB88-vdW and 0.29 (25%) in RPBE. In rev-vdW-DF2, all of them were too strong. RPBE's error is mostly that of NH₃ and two alkanes, which it binds too weakly or not at all. In rev-vdW-DF2, 7 differences between them of over 0.2 eV (0.61 on average) were 25% off, and 100% had the right sign. So rev-vdW-DF2 missed our pass mark (0.2 eV and 25%, with differences under 50% off and 85% right in sign). Trends between faces are barely tested. No measured case had a halogen, a precursor or a large ligand, or was on Mo or a compound.", "A random 75 early fragments were searched again, about three times as hard and from another seed. In rev-vdW-DF2 that found a state over 0.1 eV lower (3% of a mean formation energy) in 6 of them, by at most 0.8 eV. The larger ones among them had had about 50 to 65 starts on PET-MAD, where later ones have 112."], "first_starts_that_became_something_else_on_PET-MAD": {"HCN* + 2 H*": 2}, "formation_energy_eV": {"reaction": "CH4(g) + NH3(g) → CH3N* + 2 H2(g)", "rev-vdW-DF2": 0.37, "r²SCAN+rVV10": 0.59, "optB88-vdW": 0.31, "RPBE": 1.16, "range": "0.85 eV, 140% of their mean size (0.28 eV without RPBE)", "signs": "agree"}, "in_rev-vdW-DF2": {"bonded": "N to 2 Mo and 1 Si", "bonds_to_the_slab_Å": {"N5–Si(s)": [1.77], "N5–Mo(s)": [2.15, 2.25]}, "own_bonds_Å": {"C1–H2": 1.1, "C1–H3": 1.1, "C1–H4": 1.1, "C1–N5": 1.46}, "bader_charge_e": -1.17, "bader_charges_e": {"C1": 0.34, "H2": 0.01, "H3": 0.01, "H4": 0.01, "N5": -1.56}, "work_function_eV": {"clean": 4.7, "with_it": 4.44}, "d_band_centre_of_the_bonded_atoms_when_clean_eV": -0.28, "largest_move_of_a_slab_atom_Å": 0.18, "wavenumbers_cm-1": "123 164 205 317 365 492 1082 1090 1101 1389 1429 1433 2904 2968 2973", "poses_and_their_eV_above_it_on_the_structures_mesh": [["N to 2 Mo and 1 Si", 0.0], ["N to 2 Mo and 1 Si", 0.1]], "structure_Å": "C1 0.00 0.00 2.37; H2 -0.07 1.08 2.58; H3 -0.85 -0.50 2.86; H4 0.94 -0.38 2.81; N5 -0.02 -0.22 0.93; Mo(s) -1.45 0.39 -0.55; Mo(s) 1.51 0.57 -0.51; Si(s) 0.13 -1.73 0.02"}, "run_times": ["a search for a fragment's poses with the learned potential PET-MAD (77 atoms): 251 s on 16 vCPUs (Intel Xeon).", "relaxations with a learned potential, and not DFT (77 atoms): 12 s on one shared H100.", "rev-vdW-DF2 relaxation of a slab, 3 runs (72 to 77 atoms): 31 to 121 s each on 16 vCPUs (AMD EPYC, Intel Xeon).", "rev-vdW-DF2 single point on a slab, with a search for lower electronic states, 3 runs (72 to 77 atoms): 19 to 746 s each on 16 vCPUs (AMD EPYC, Intel Xeon).", "r²SCAN+rVV10 single point on a slab, with a search for lower electronic states, 2 runs (72 to 77 atoms): 95 to 227 s each on 16 vCPUs (AMD EPYC, Intel Xeon).", "optB88-vdW single point on a slab, with a search for lower electronic states, 2 runs (72 to 77 atoms): 30 to 149 s each on 16 vCPUs (AMD EPYC, Intel Xeon).", "RPBE single point on a slab, with a search for lower electronic states, 2 runs (72 to 77 atoms): 39 to 40 s each on 16 vCPUs (AMD EPYC).", "rev-vdW-DF2 force constants of an adsorbate by finite differences in the DFT code (77 atoms): 562 s on 16 vCPUs (Intel Xeon)."]}